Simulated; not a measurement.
{"formula": "Sr5Mg", "space_group": "P4/mmm", "property": "Bader charges", "method": {"name": "r²SCAN, with Bader's analysis of the density", "program": "our DFT code", "known_error": "In our tests on over 100 crystals, our DFT code's and VASP's mean charges of an element differed by 0.01 e in the median, and by about 0.3 e at most, in perchlorates, where our DFT code's match a calculation with all the electrons."}, "notes": ["Sites are numbered by element in the order of the structure's list, and are given only where an element's atoms differ by 0.05 e or more.", "A Bader charge is not an oxidation state: in a salt it's usually smaller, and in an alloy it also counts how the atoms share the space.", "Our own script averages the atoms' charges, and gives any maximum of the density on a bond between two like atoms of a non-metal or metalloid to those atoms.", "Electrons between the atoms, as in an electride, count as an atom's unless the density has a maximum there."], "caution": "The crystal's structure or ground state is in some doubt; see the notes after the results.", "structure": {"cell": {"a": 4.262, "c": 16.583}, "sites": [["Sr", "1a", 0, 0, 0], ["Sr", "2g", 0, 0, 0.3768], ["Sr", "2h", 0.5, 0.5, 0.1886], ["Mg", "1d", 0.5, 0.5, 0.5]], "relaxed_in": "r²SCAN", "starting_structure": "a calculated one from the Alexandria database"}, "values": {"mean_charges_e": {"Sr": 0.34, "Mg": -1.71}, "charges_of_unlike_sites_e": {"Sr1": -0.04, "Sr2": 0.92, "Sr3": -0.04}, "mean_basin_volumes_Å3": {"Sr": 47.9, "Mg": 61.7}}, "ground_state": {"method": "r²SCAN", "program": "our DFT code", "energy_above_hull_meV_per_atom": 24, "magnetic_order": "none"}, "notes_on_the_results": {"notes": ["The remaining notes are on the crystal's structure and ground state.", "Learned potentials relaxed some other structures of this formula and put them higher, and DFT didn't calculate them, so one may still be lower."]}, "run_times": {"this_property": ["Our DFT code, r²SCAN single point with Bader charges (6 atoms, 288 k-points): 14 s on 4 vCPUs (AMD EPYC)."]}}